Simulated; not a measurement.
{"formula": "BaTiSi3O9", "space_group": "P-6c2", "property": "the elastic constants, and the bulk, shear and Young's moduli, in HSE06+D3", "method": {"name": "small strains in HSE06, starting from the crystal as relaxed in HSE06+D3", "program": "dft", "run_in": "HSE06+D3", "as_run": ["The DFT code strained the relaxed crystal in HSE06+D3. Its stresses are corrected for a coarse k-mesh by runs of r²SCAN+rVV10."], "in_general": "The crystal is relaxed in HSE06, with D3 dispersion if its ground state is in HSE06+D3 or has layers, chains or molecules, and strained slightly along each independent direction, in its magnetic order. Each cell's atoms are relaxed on a coarse k-mesh, and r²SCAN's change of stress on a fine one corrects for that, except in magnetic, correlated or nearly gapless insulators. The moduli are Hill's means at 0 K. The DFT code relaxes the crystal and each strained cell's atoms, and gives the stresses. Our own scripts combine them and fit the constants."}, "notes": ["The DFT code strained the relaxed crystal in HSE06+D3. Its stresses are corrected for a coarse k-mesh by runs of r²SCAN+rVV10."], "structure": {"cell": {"a": 6.6, "c": 9.732}, "sites": [["Ba", "2a", 0, 0, 0], ["Ti", "2c", "1/3", "2/3", 0], ["Si", "6k", 0.447, 0.0439, 0.25], ["O", "6k", 0.411, 0.2725, 0.25], ["O", "12l", 0.0974, 0.4198, 0.1126]], "relaxed_in": "HSE06+D3", "starting_structure": "a measured one from the Crystallography Open Database"}, "values": {"bulk_modulus_in_HSE06+D3_in_GPa": 126, "shear_modulus_in_HSE06+D3_in_GPa": 63, "Young's_modulus_in_HSE06+D3_in_GPa": 162}, "notes_on_the_results": {"notes": ["Elastic constants in GPa (atoms relaxed under strains of about 1%, x along a and y in the plane of a and b): C₁₁ = 203, C₁₂ = 72.4, C₁₃ = 88.6, C₃₃ = 233, C₄₄ = 60.2.", "A polycrystal, by Hill's mean: bulk modulus 126 GPa, shear modulus 63.0 GPa, Young's modulus 162 GPa, Poisson's ratio 0.29.", "Held at HSE06+D3's lattice and not its own, and with its atoms relaxed, r²SCAN+rVV10 gives a bulk modulus of 132 GPa and a shear modulus of 61.2 GPa."]}, "run_times": {"this_calculation": ["r²SCAN+rVV10 relaxation in a fixed cell for the elastic constants, 5 runs (28 atoms, 75 k-points): from 11 s (5 steps) to 45 s (6 steps) on 16 vCPUs, summing to 2.0 min.", "HSE06+D3 relaxation in a fixed cell for the elastic constants, 4 runs (28 atoms, 18 k-points): from 26 s (4 steps) to 44 s (3 steps) on 16 vCPUs, summing to 2.1 min.", "r²SCAN+rVV10 single point for the elastic constants, 6 runs (28 atoms): from 9 s (18 k-points) to 14 s (75 k-points) on 4 vCPUs (AMD EPYC), summing to 70 s.", "r²SCAN+rVV10 single point for the elastic constants, 2 runs (28 atoms, 75 k-points): 10 to 22 s each on 16 vCPUs (AMD EPYC).", "Together these used 79 vCPU-minutes."]}}